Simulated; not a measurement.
{"formula": "CdAsP", "space_group": "I2_12_12_1", "property": "spin–orbit splittings at the band edges", "method": {"name": "r²SCAN with spin–orbit coupling", "program": "dft", "known_error": "In our tests on 11 semiconductors with no atom heavier than tellurium, r²SCAN's split-off energies were typically 5% under the measured ones (in Carrier and Wei, arXiv:cond-mat/0403409), while its gaps are usually too narrow, and its spin splittings have had only one test against measurement (Sakano et al., arXiv:1205.3005)."}, "notes": ["The bands, and so the gap, were made self-consistent with spin–orbit coupling, with no atom moved.", "Coordinates of k are in the reciprocal axes of the conventional cell."], "values": {"r²SCAN_gap_without_the_coupling_eV": 0.82, "r²SCAN_gap_with_the_coupling_eV": 0.83, "valence_top_at": "near k = (0.28, 0, 0)", "conduction_bottom_at": "Γ", "valence_spin_splitting_meV": 19, "conduction_spin_splitting_meV": 0, "conduction_spin_splitting_coefficient_α_eV_Å": 0.05}, "structure": {"cell": {"a": 4.597, "b": 7.63, "c": 8.164}, "sites": [["Cd", "4a", 0.1348, 0, 0.25], ["As", "4b", 0.25, 0.5581, 0], ["P", "4c", 0, 0.25, 0.6715]], "relaxed_in": "r²SCAN", "starting_structure": "a calculated one from the Materials Project"}, "ground_state": {"method": "r²SCAN", "program": "dft", "energy_above_hull_meV_per_atom": 30, "magnetic_order": "none"}, "notes_on_the_results": {"notes": ["Without the coupling, neither edge is a threefold level that lies clear of the other bands, so no split-off energy is given.", "Spins at the valence edge: the band's two branches lie 19 meV apart, with their spins along [1 0 0]. The edge is a valley away from the k-points at which time reversal makes them meet, so it has no linear coefficient. Of such points the band comes nearest to the edge at the zone-boundary point k = (0, 0, 1), 1.0 meV lower, near which its branches part by 2αk, with α of 0.30 eV Å along [1 0 0], 0.08 along [0 0 1], and next to nothing at right angles to both.", "Spins at the conduction edge: the band's two branches lie within 1 meV of each other. Near Γ they part by 2αk, with a linear coefficient α of 0.05 eV Å in every direction. The spins point towards the point or away from it, in a radial pattern, one way where k lies along [0 0 1] and the other way where it lies across that. Their component along any one axis makes up at most 56% of their squared length, with each direction of k weighted by its splitting squared. By the same measure, Rashba's pattern makes up 0%.", "The remaining notes are on the crystal's structure and ground state.", "At its size, the gap in r²SCAN is typically 20 to 40% too narrow, by our tests, and can be under half the real one."]}, "run_times": {"this_property": ["r²SCAN+SOC single point with band energies (6 atoms, 96 k-points, with a search for the band edges over many further k-points): 38 s on 16 vCPUs (AMD EPYC)."]}}